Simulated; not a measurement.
{"formula": "Pt2TiSi", "space_group": "Cmcm", "property": "band gap", "method": {"name": "HSE06, without phonons or spin–orbit coupling", "program": "dft", "known_error": "In our tests HSE06 closed several narrow gaps, of up to 0.3 eV, and an optical one of 0.75 eV. A zero can also be false where the real crystal has a lower symmetry."}, "values": {"band_gap_eV": 0.0, "band_gap_with_spin_orbit_eV": null}, "structure": {"cell": {"a": 3.732, "b": 9.418, "c": 6.834}, "sites": [["Pt", "8f", 0, 0.1373, 0.0473], ["Ti", "4c", 0, 0.4455, 0.25], ["Si", "4c", 0, 0.7273, 0.25]], "relaxed_in": "r²SCAN", "starting_structure": "a calculated one from the Alexandria database"}, "ground_state": {"method": "r²SCAN", "program": "dft", "energy_above_hull_meV_per_atom": 52, "band_gap_eV": 0.0, "band_gap_with_spin_orbit_eV": 0.0, "magnetic_order": "none"}, "notes_on_the_results": {"notes": ["HSE06 with spin–orbit coupling wasn't run, since so plain a metal would have no gap with it either."]}, "run_times": {"this_property": ["HSE06 single point with band energies (8 atoms, 144 k-points, bands at 8 k-points): 22 s on 16 vCPUs (AMD EPYC)."]}}